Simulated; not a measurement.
{"film": "amorphous In–Ga–Zn oxide (In:Ga:Zn = 2:1:1)", "defect": "one added H", "method": "Plane-wave PAW DFT in VASP 6.6.1, with the potentials In_d, Ga_d_GW, Zn, O and H, at 450 eV, in a periodic amorphous cell of about 72 metal atoms, made self-consistent at the one k-point (¼, ¼, ¼). Each run begins with a rough one in PBEsol, which in a charged cell gives a BRMIX warning, as it starts from neutral atoms. Every run is a single point at a structure that r²SCAN relaxed in our DFT code, in a cell that a learned potential had quenched. A defect's structure is a minimum from a search about one site. It needn't be the lowest there, nor its charge the stable one. The cell has one defect for about 100 O, and a uniform background cancels any charge. Its O are matched to the perfect film's by the least movement, which also names any vacant site, and a distance from the defect is from the nearest of that site and its H. r²SCAN and LAK are meta-GGAs, and HSE06 is a screened hybrid. A quadrupole coupling, as NMR sees it, is C_Q = eQV_zz/h, where V_zz is the largest principal value in size of the electric field gradient at the nucleus, with the atoms at rest and no spin. η is that tensor's asymmetry, from 0 to 1, and near 1 the sign of C_Q means little. Q is 2.85783 for ²H, −25.58 for ¹⁷O, 772 for ¹¹⁵In, 107 for ⁷¹Ga and 122 for ⁶⁷Zn, in mb (Pyykkö, Mol. Phys. 116, 1328, 2018), the last good to 8%. The cores are frozen, so their polarisation is left out. The atoms described are any H, any hydroxyl's O, the nearest metal to any H on metal and, where electrons are trapped, the nearby metal or pair of metals whose spheres gain most s electrons in r²SCAN. Beside an H, those must also match the metals that hold the electrons in our DFT code. If that leaves no O or no metal, the most changed one is added, which is that within 4 Å whose 1s level the defect moves most, up or down. In, Ga and Zn count as bonded to O within 2.65, 2.35 and 2.5 Å, and to H within 2.45, 2.2 and 2.25, and H to O within 1.3.", "film's_making": "The film is modelled by 8 cubic, periodic and stoichiometric cells of 171 atoms, with no surface and no hydrogen of their own. A learned potential cooled each from a melt, at 10 K/ps from 1,900 to 700 K, at no pressure. r²SCAN relaxed the cells to zero pressure, though a cube keeps a shear stress of about 1 GPa, and aged them: it put a vacancy (neutral, and +2) or a proton at each O, or a hydride beside each metal atom, relaxed, undid that and relaxed again, and kept any form that was over 0.04 eV lower with no O–O or metal–metal bond. A wider search can still find lower ones. A sputtered or ALD film isn't made so, and its structure may differ.", "known_errors": "Against PySCF's r²SCAN with all electrons in 11 small molecules, the gradients at In, Ga and Zn were on average 10 to 12% too small with the usual potentials, and 2 to 4% with semicore ones, which free the next s and p shells. With either they were about 4% too small at O, and 3% too large at H. In four cells of amorphous InGaZnO₄, semicore potentials raised In's by 10%, Ga's by 9% and Zn's by 4%. No value here is corrected for that. In five defects' cells with the usual potentials, a cutoff of 600 eV or four k-points moved an element's in r²SCAN by under 1% on average. No larger cell was tried, and no second code has repeated a film.", "lab_check": "Against seven measured couplings of Zn, Ga and O in crystalline oxides and hydroxides, r²SCAN's median miss was 20%, which misses our bar of 15%, LAK's 20% and HSE06's 18%. r²SCAN's were 20 to 26% too small at three Ga, 43% at the one Zn, and up to 17% too large at three O. With semicore potentials, which we tried afterwards, its median miss was 18%. We found none at In or H, or in a film.", "series": "Quadrupole couplings: added H atoms in amorphous In–Ga–Zn oxide (In:Ga:Zn = 2:1:1)", "cell": {"name": "cell 1, site 74", "atoms_with_no_defect": "In36 Ga18 Zn18 O99", "side_Å": 13.07, "film's_density_g/cm³": 6.1}, "charge": "−1", "hydrogen_is": "H on metal", "atoms_within_4_Å_of_the_defect_or_described_below,_by_their_numbers_in_this_cell,_xyz_in_Å": "H 171: 0.00 0.00 0.00; Ga 51: 0.64 0.10 -1.66; In 4: -0.70 -1.88 0.30; O 110: 0.98 -1.80 -1.24; Zn 70: -2.29 0.54 -0.94; O 103: -0.92 1.07 -2.18; O 154: -2.30 1.25 0.86; O 122: 0.12 2.79 0.02; O 151: -2.15 -1.49 -1.22; O 135: 2.04 1.36 -1.59; O 169: 1.84 1.08 2.02; O 78: -1.69 -1.38 2.12; In 35: 2.08 2.28 0.35; Ga 49: -1.20 2.63 1.29; O 74: 0.96 -2.65 1.59; In 14: 2.42 -2.68 0.01; O 161: 0.79 -0.43 -3.55; O 75: 3.51 -1.05 0.77; O 125: -0.66 2.23 2.98; In 10: -1.63 0.33 3.42; Ga 38: 3.18 -0.09 2.32", "about_this_form": ["This form came from a search for H on metal, which usually isn't the lowest at this charge: in r²SCAN a hydroxyl beside a metal–metal bond is often lower."], "nuclei": [{"nucleus": "²H of atom 171", "is": "an H on metal", "neighbours_(and_how_many_O_each_metal_has)": "Ga at 1.78 Å (4 O), In at 2.03 Å (5 O); nearest O at 2.40 and 2.59 Å", "C_Q_MHz": {"r²SCAN": 0.031, "LAK": 0.033, "HSE06": 0.034}, "η": {"r²SCAN": 0.72, "LAK": 0.71, "HSE06": 0.69}}, {"nucleus": "¹⁷O of atom 161", "is": "the most changed O within 4 Å", "neighbours_(and_how_many_O_each_metal_has)": "Ga at 1.98 Å (4 O), In at 2.12 Å (5 O), Zn at 2.15 Å (5 O), In at 2.19 Å (6 O)", "from_the_defect_Å": 3.67, "in_the_perfect_film": "Ga at 1.91 Å (4 O), Zn at 2.07 Å (5 O), In at 2.19 Å (5 O), In at 2.24 Å (6 O)", "moved_from_there_Å": 0.1, "in_the_perfect_film_in_r²SCAN": {"C_Q_MHz": 1.68, "η": 0.86}, "C_Q_MHz": {"r²SCAN": 1.83, "LAK": 1.65, "HSE06": 2.0}, "η": {"r²SCAN": 0.86, "LAK": 0.92, "HSE06": 0.79}}, {"nucleus": "⁷¹Ga of atom 51", "is": "the nearest metal to an H on metal", "neighbours": "O at 1.88, 1.92, 1.97 and 1.98 Å; H at 1.78 Å; nearest metal Zn at 3.04 Å", "from_the_defect_Å": 1.78, "in_the_perfect_film": "O at 1.80, 1.85, 1.87 and 1.91 Å; nearest metal In at 2.97 Å", "moved_from_there_Å": 0.2, "in_the_perfect_film_in_r²SCAN": {"C_Q_MHz": 16.2, "η": 0.57}, "C_Q_MHz": {"r²SCAN": 2.6, "LAK": 2.8, "HSE06": -2.9}, "η": {"r²SCAN": 0.98, "LAK": 0.86, "HSE06": 0.94}}], "other_atoms_within_4_Å": {"columns": "the atom (and its neighbours), its distance from the defect in Å, C_Q in MHz in the perfect film in r²SCAN, the same here in r²SCAN, LAK and HSE06, and η here in r²SCAN", "rows": ["In 4 (5 O and 1 H, was 5 O) 2.03 141 106 104 111 0.73", "O 110 (In2GaZn, was In2Ga) 2.40 5.45 -2.94 -2.78 -3.09 0.37", "Zn 70 (4 O) 2.53 31.2 34.0 34.6 34.2 0.47", "O 103 (InGaZn) 2.59 4.90 4.24 3.95 4.39 0.28", "O 154 (InGaZn) 2.76 3.75 4.12 3.82 4.30 0.76", "O 122 (In2Ga) 2.79 4.72 5.17 4.80 5.40 0.38", "O 151 (In2GaZn) 2.89 -2.97 -2.94 -2.75 -3.12 0.31", "O 135 (In2GaZn) 2.92 3.24 3.17 3.03 3.24 0.58", "O 169 (InGaZn) 2.93 4.16 4.32 4.00 4.51 0.90", "O 78 (In3) 3.04 5.44 5.31 4.97 5.60 0.41", "In 35 (5 O) 3.10 252 -218 -218 229 0.99", "Ga 49 (4 O) 3.17 19.6 19.7 19.7 20.7 0.41", "O 74 (In2Zn2) 3.24 2.22 1.81 1.78 -1.90 0.98", "In 14 (5 O, was 6 O) 3.61 -139 115 114 122 0.76", "O 75 (In2Ga) 3.74 4.44 4.32 3.95 4.55 0.49", "O 125 (InGaZn) 3.79 4.86 4.86 4.51 5.05 0.44", "In 10 (5 O) 3.80 -254 -252 -250 -263 0.67", "Ga 38 (4 O) 3.94 -14.4 -15.6 -15.6 -16.2 0.79"]}, "run_times": ["r²SCAN ground state, with core levels and field gradients, in VASP, 2 runs (171 to 172 atoms): 652 to 657 s each on 16 vCPUs (AMD EPYC).", "LAK ground state, with core levels and field gradients, in VASP (172 atoms): 669 s on 16 vCPUs (AMD EPYC).", "HSE06 ground state, with core levels and field gradients, in VASP (172 atoms): 4,181 s on 16 vCPUs (AMD EPYC)."]}